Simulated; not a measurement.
{"formula": "Sr4AlMoO8", "space_group": "Cmmm", "property": "vacancy", "of": {"defect": "O vacancy", "site": ["O", "4i", 0, 0.1545, 0], "charge": 0}, "method": {"name": "r²SCAN+U (U = 2.7 eV on Mo) supercell, relaxed in a fixed cell", "program": "dft", "known_error": ""}, "notes": ["It is in an antiferromagnetic supercell of 84 atoms that repeats every 10.9 Å.", "With a U, the energy of elemental O has a shift that is fitted to measured formation enthalpies.", "In the compound the chemical potential of O is at most its element's, and wherever it is lower, the vacancy costs less by as much.", "Only the neutral defect was calculated, though in a crystal with a gap a charged one may cost less.", "An element's sites are numbered in the order in which the structure lists them.", "The remaining notes are on the crystal's structure and ground state.", "The gap in r²SCAN+U may be too narrow, but a U on Mo or W can also open a gap in a crystal that is really a metal.", "r²SCAN+U can choose the wrong magnetic order, or give one to a crystal that really has none.", "A U can give moments to a compound with one d electron that really has none, as it does the metal SrVO₃, and VO₂, whose ions really pair."], "caution": "Some of these results are doubtful; see the notes after them.", "values": {"formation_energy_with_its_atom_put_in_its_element_eV": 4.23, "element_as": "O₂'s fitted energy", "change_of_net_moment_muB": 2.0}, "structure": {"cell": {"a": 5.4, "b": 12.677, "c": 5.459}, "sites": [["Sr", "4i", 0, 0.3502, 0], ["Sr", "4j", 0, 0.1453, 0.5], ["Al", "2a", 0, 0, 0], ["Mo", "2c", 0.5, 0, 0.5], ["O", "4i", 0, 0.1545, 0], ["O", "4j", 0, 0.3396, 0.5], ["O", "8o", 0.25, 0, 0.2459]], "relaxed_in": "r²SCAN+U (U = 2.7 eV on Mo)", "starting_structure": "a guess, made by putting other elements into another crystal's structure, and relaxing or resizing it with learned potentials"}, "ground_state": {"method": "r²SCAN+U", "program": "dft", "energy_above_hull_meV_per_atom": 0, "magnetic_order": "antiferromagnetic"}, "notes_on_the_results": {"notes": ["Those differ slightly, which adds to the error of any difference between the runs, and can by itself fail a check.", "Of the sites that DFT relaxed, the cheapest is O1.", "Relaxing moves the nearest atom, Al, by 0.23 Å outwards.", "The crystal's gap in r²SCAN+U is 1.06 eV, and the vacancy leaves 1.0 electrons in it, about 0.4 eV above the valence band.", "Taken as a simple anion's, the vacancy frees two electrons. A U can hold them on single atoms, so relaxations were started with them on chosen atoms, and with none chosen. In the lowest, they go mainly to 2 Mo at 4.3 Å from the empty site. The moment within those atoms' spheres is 1.0 μB, against 0.5 in the crystal. Every start ended in that state. Other placements may be lower.", "The vacancy is set against the supercell relaxed without it, which lies 0.10 eV under the undistorted crystal. A learned potential (PET-OMat) gave DFT its first guesses, and found no other low minimum by pushing the atoms around this vacancy. Also relaxed: O3, 0.69 eV higher (its largest move is O's 0.15 Å and its highest filled level lies about 0.3 eV above the valence band). A further site was relaxed only with that potential, which puts O2 higher, though it can misrank them."]}, "run_times": {"this_property": ["The learned potential PET-OMat, relaxations of a supercell with a vacancy (83 atoms, 3 defect positions): 53 s on 16 vCPUs (AMD EPYC).", "r²SCAN+U relaxation in a fixed cell, 5 runs (8 k-points, spin-polarised): from 91 s (84 atoms, 10 steps) to 5.7 min (83 atoms, 10 steps) on 16 vCPUs, summing to 15 min.", "r²SCAN+U relaxation in a fixed cell, 2 runs (83 atoms, 8 k-points, spin-polarised): 19 min (10 steps) and 26 min (8 steps) on 16 vCPUs.", "r²SCAN+U single point (28 atoms, 24 k-points, spin-polarised): 18 s on 4 vCPUs (Intel Xeon).", "r²SCAN+U single point, 3 runs (spin-polarised): from 25 s (28 atoms, 48 k-points) to 2.9 min (83 atoms, 16 k-points) on 16 vCPUs (Intel Xeon), summing to 5.5 min.", "Together these used 18 vCPU-hours.", "Its runs, timed or not, include those on the perfect crystal, but not any shared ones behind its element's energy."]}}